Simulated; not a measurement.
{"formula": "ZrPd3Au4", "space_group": "Immm", "property": "plasma frequency and Fermi velocity", "method": {"name": "r²SCAN", "program": "The DFT code and BoltzTraP2 26.3.1", "known_error": "In our tests on 28 metals, its plasma frequencies missed the measured ones by 13% in the median and were mostly too high, most of all in the magnets Fe and FeSn, at 1.7 and 2.6 times the measured."}, "notes": ["BoltzTraP2 interpolated the bands from 282 irreducible k-points. The sums over the Fermi surface are at 300 K, without spin–orbit coupling. The plasma frequency is Drude's, unscreened. All electrons are taken to have one mean free path λ, which isn't calculated. Correlations that make electrons heavier are left out."], "values": {"plasma_frequency_eV": 4.46, "rms_fermi_velocity_1e5_m_per_s": 6.73, "resistivity_times_mean_free_path_1e-16_ohm_m2": 17.6, "lowest_plasma_frequency_eV": 3.31, "highest_plasma_frequency_eV": 4.98, "resistivity_times_mean_free_path_along_best_axis_1e-16_ohm_m2": 13.9, "resistivity_times_mean_free_path_along_worst_axis_1e-16_ohm_m2": 33.5}, "structure": {"cell": {"a": 3.934, "b": 4.098, "c": 16.698}, "sites": [["Zr", "2a", 0, 0, 0], ["Pd", "2c", 0.5, 0.5, 0], ["Pd", "4j", 0.5, 0, 0.1197], ["Au", "4i", 0, 0, 0.2547], ["Au", "4j", 0.5, 0, 0.3782]], "relaxed_in": "r²SCAN", "starting_structure": "a calculated one from the Open Quantum Materials Database"}, "ground_state": {"method": "r²SCAN", "program": "dft", "energy_above_hull_meV_per_atom": 0, "magnetic_order": "none"}, "notes_on_the_results": {"notes": ["The plasma frequency is 4.98 eV along a, 4.88 along b and 3.31 along c, with a root mean square of 4.46. On their own k-mesh, these sums have 0.28 states per eV and atom at the Fermi level.", "The resistivity times λ is 13.9 × 10⁻¹⁶ Ω m² along a, 14.5 along b and 33.5 along c, with a harmonic mean of 17.6."]}, "run_times": {"this_property": ["r²SCAN single point with band energies (8 atoms, 320 k-points, bands at 98 k-points): 22 s on 4 vCPUs (AMD EPYC).", "r²SCAN single point with band energies, 2 runs (8 atoms, 320 k-points): 11 s (bands at 282 k-points) and 14 s (bands at 320 k-points) on 16 vCPUs (AMD EPYC).", "BoltzTraP2, band interpolation and Boltzmann transport, 2 runs (8 atoms, 5 bands): 8 s (98 irreducible k-points) and 9 s (282 irreducible k-points) on 4 vCPUs (AMD EPYC).", "Together these used 9.3 vCPU-minutes."]}}